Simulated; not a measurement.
{"film": "amorphous InGaZnO₄ (cooled at 270 K/ps)", "defect": "a proton", "series": "Protons in whole cells of amorphous In–Ga–Zn oxides, from film to film", "method": "Plane-wave PAW DFT in our DFT code, at the one k-point (¼, ¼, ¼) and at the film's own fixed lattice. r²SCAN found the structures, with the middle of a smooth cutoff at 330 eV in the searches and then at 540 eV. HSE06, DD-PBE0 and HISS are single points at those structures, at 510 eV. DD-PBE0 has 1/ε∞ = 0.279 of exact exchange, by the film's calculated ε∞, and HISS is a double range-separated hybrid. An even number of electrons was relaxed without spin, and then tested for a lower magnetic state in r²SCAN, but not in the hybrids. \"HSE06, relaxed\" has each structure converged again in HSE06. The search alone was at the k-point (½, ½, ½). A site is named by the metals about its O in the perfect film. The proton was relaxed from three starts on every O, and from more on the lower ones, with no anneal of the film. The hydride was relaxed in holes throughout the cell, and again about the lowest. A minimum or a hop wasn't kept if its atoms that move over 0.5 Å are 20 or more, and form a chain across the cell, and so join their own images. A glass can relax for good when it's disturbed. So at low or limiting minima the defect was undone and the film relaxed, and any gain of over 0.05 eV was added back there, and at each minimum that is nearer to that film than to the first. That test can miss a gain, so a low site may still owe some of its depth to one. It can also find a gain that a form hadn't taken, which puts that form too high. At −1, H was also searched throughout the cell as a hydroxyl beside two electrons that metals trap, mostly by drawing two metals together as the O between them made way. That search was at (¼, ¼, ¼), and passed over any form whose undoing left the glass itself lower. Each such form has its own correction for images. It had no hops, so how fast it arises is unknown. The table's energies are r²SCAN single points at 540 eV on the search's structures. An O's lowest minimum may also be one that the search for hops came upon, and the low sites were searched hardest. The cell's lowest were relaxed again at 540 eV. A linear fit of ours, of the hybrids' energies to interatomic distances, then picked any further minima of charge +1 that a hybrid might put under the lowest, and up to three of those were converged too. One was passed over if it lay in another relaxed film, or if its own or a neighbour's undoing showed a gain in r²SCAN, or by that fit one of over half its depth in a hybrid. No value is the fit's. A formation energy has the Fermi level at the same method's conduction edge, with the atoms at rest, counts O from ½O₂ and H from ½H₂, and has Kumagai and Oba's correction for a charge's images, as the mean over the cell's converged structures at that charge. The level is the Fermi level at which the lowest forms that were found at the two charges tie, wherever they lie in the cell. It's counted from that edge, so one in the gap is negative. Lengths, charges and harmonic wavenumbers are r²SCAN's. In, Ga and Zn count as bonded to O within 2.65, 2.35 and 2.5 Å, and to H within 2.45, 2.2 and 2.25. A bond to O is broken or made if it passes that by 0.15 Å on both sides.", "film's_making": "The film is modelled by 8 cubic, periodic and stoichiometric cells of 168 atoms, with no surface and no hydrogen of their own. A learned potential cooled each from a melt, at 270 K/ps from 1,900 to 700 K, at no pressure. r²SCAN relaxed the cells to zero pressure, though a cube keeps a shear stress of about 1 GPa, and aged them: it put a vacancy (neutral, and +2) or a proton at each O, or a hydride beside each metal atom, relaxed, undid that and relaxed again, and kept any form that was over 0.04 eV lower with no O–O or metal–metal bond. A wider search can still find lower ones. A sputtered or ALD film isn't made so, and its structure may differ.", "known_errors": "In six cells of different compositions, r²SCAN's search for the proton went on with more starts at every O and about 70% more hops, which lowered the lowest site in one, by 0.06 eV. An anneal by a learned potential, of 32 ps at up to 900 K, then led to a deeper site in two, by 0.12 and 0.18 eV (9 and 15% of the long-range barrier), or in all six, by up to 0.5, if changes that span the cell count. None of those cells was of lowered density. Some of a site's depth in a hybrid may be a gain of the film's that r²SCAN lacks. The remaining tests were of defects at single sites in such films. Forms in five compositions were relaxed again in cells eight times as large, in r²SCAN at the lower cutoff and with no new search. Some bare vacancies then gave their electrons to the band, and fell by 0.4 to 1.5 eV (30% of r²SCAN's gap or more), so the small cell can hold forms that a film wouldn't. They were all three neutral ones whose filled level lay within 0.3 eV of the conduction edge, three of 13 from there to 0.7, and seven of nine at +1 within 0.6, but none of 13 deeper forms. With electrons kept at the defect, 39 levels moved by 0.05 eV (root mean square; 4% of that gap), and 81 formation energies by 0.06, but 20 others, in which more than five atoms move over 0.5 Å, by 0.18 (15%). At the same structures, 16 r²SCAN levels differed in VASP by 0.04 eV, and 40 formation energies by 0.07 (root mean squares; 3 and 5% of the gap). From each method's conduction edge, 29 levels lay on average 0.57 eV higher in r²SCAN than in the RPA with G₀W₀'s edge, and 0.40 higher in HSE06 (19 and 14% of G₀W₀'s gap). DD-PBE0's and HISS's differed from the RPA's by 2 and 5% of it (root mean squares), though their gaps are 17% wider. Those tests were made before the hydroxyl was searched at −1. With about twice the starts its energy stayed within 0.05 eV at 17 of 24 sites, fell at six, by up to 0.3 eV (about 25% of r²SCAN's gap), and rose at one, by 0.4. A site then also starts from the whole cell's other minima, which lowered about one in eight, by a median of 0.3 eV and up to 1.2. Others may be missed by as much. In cells eight times as large, 20 forms with two electrons trapped beside one H were relaxed again too. Five of the nine whose filled level lay over r²SCAN's conduction edge or within 0.3 eV of it gave them to the band, but none of 11 deeper ones. With their electrons kept, their levels moved by 0.05 eV (root mean square; 3% of r²SCAN's gap). With the hydroxyl, 13 r²SCAN levels differed in VASP by 0.02 eV (2% of the gap), and 11 lay on average 0.57 eV over the RPA's, HSE06's 0.36 over, DD-PBE0's 0.04 under and HISS's 0.06 over (19, 12, 1 and 2% of G₀W₀'s gap). The correction for images puts its whole charge at the H, which by a model of two point charges lowers its level by about 0.02 eV.", "lab_check": "We found no measured thermodynamic level or formation energy of this defect in an amorphous film, so those and their trends with composition are unchecked. r²SCAN and HSE06 make H a shallow donor in crystalline ZnO, In₂O₃ and β-Ga₂O₃, as H or muonium is observed to be, while DD-PBE0 and HISS put its (+1/−1) level 0.3 eV under β-Ga₂O₃'s conduction edge. In dense amorphous InGaZnO₄ each method makes the lowest H⁺ stabler than the lowest H⁻ up to the conduction edge, in all eight cells, and in HSE06 no neutral atom was stable at any of 58 sites, as measured carriers and muons imply. A hydroxyl beside two trapped electrons, which was searched after that check, is stabler than the cell's lowest H⁺ at the edge in one of them in DD-PBE0 and HISS, and in none in r²SCAN or HSE06. With no bar set, H⁻'s filled level there (at the 50 or so sites where it stood out from the valence band) was on average 27% shallower in HSE06 than a measured state that grows with H but may be OH's, and 3 to 6% deeper in HISS and DD-PBE0. Five of hydrogen's harmonic wavenumbers in crystalline ZnO and In₂O₃ were 5.3% from measured ones in r²SCAN (root mean square, with the stretches' anharmonicity taken out), which just misses our bar of 5%. HSE06's gap of amorphous InGaZnO₄ is 21% under measured ones, and DD-PBE0's and HISS's are 8 to 9% over.", "cell": {"name": "cell 2", "atoms": "In24 Ga24 Zn24 O96", "side_Å": 13.05, "film's_density_g/cm³": 5.75, "defects_per_cm³": "4e+20"}, "table_in_r²SCAN": {"columns": "the O and its metals; and at its lowest minimum, H's distances to that O and to the next in Å, the furthest move of an atom of the film in Å, and the energy. Energies are in eV, over the table's lowest.", "rows": ["72 InGaZn2 0.999 1.73 1.6 0.96", "73 In2Zn2 0.978 1.99 0.5 0.96", "74 Ga3 0.975 2.57 1.0 1.57", "75 InGa2 1.003 1.64 0.7 1.09", "76 In2Zn 0.971 2.20 0.4 0.53", "77 InGaZn2 0.988 2.01 0.5 1.19", "78 InGaZn 0.990 1.71 1.7 0.27", "79 InGa2 0.983 2.14 0.5 1.56", "80 In2GaZn 1.013 1.57 0.6 0.83", "81 InGaZn2 0.968 2.26 0.9 0.93", "82 In2Ga 1.000 1.79 0.8 1.34", "83 In3Zn 0.999 1.67 0.9 1.44", "84 In2GaZn 1.001 1.72 1.1 0.73", "85 InGaZn 0.976 2.23 0.6 1.29", "86 Ga2Zn2 1.008 1.71 0.7 1.71", "87 Ga3 1.016 1.57 1.2 1.67", "88 In2Zn 1.027 1.53 0.4 0.36", "89 InGa2 1.013 1.61 0.6 1.20", "90 InGaZn2 1.005 1.69 0.6 1.07", "91 InGaZn 0.979 2.29 0.5 1.54", "92 InZn2 0.993 1.81 1.2 0.72", "93 In3Ga 0.972 2.03 0.8 1.03", "94 In2Ga2 0.987 1.97 0.5 1.32", "95 In2Ga 0.988 1.75 0.5 1.16", "96 GaZn2 0.968 3.01 0.7 1.43", "97 InGaZn2 1.031 1.50 1.3 0.22", "98 In2Zn2 0.968 2.32 1.4 0.48", "99 In3 1.006 1.57 0.6 1.10", "100 In2Ga 0.973 2.15 0.5 1.41", "101 InGaZn2 0.978 2.06 0.5 0.82", "102 InGaZn 0.978 1.86 0.8 0.57", "103 InGaZn 1.019 1.58 0.9 0.89", "104 InGaZn 0.985 1.95 0.6 1.05", "105 In2Zn 1.055 1.43 0.5 0.40", "106 Ga2Zn 0.965 3.13 1.1 1.36", "107 InGa2 1.007 1.48 0.8 0.75", "108 InGaZn 1.000 1.67 0.5 0.76", "109 InGaZn 0.975 2.27 0.3 1.29", "110 In2Zn 0.972 2.48 0.6 1.22", "111 GaZn3 0.994 1.80 1.1 0.74", "112 In2Zn2 0.983 1.76 1.3 0.36", "113 InGa2 0.972 2.54 0.6 1.88", "114 In3Zn 0.987 1.90 0.3 1.27", "115 GaZn2 0.981 1.82 1.3 0.76", "116 InGaZn 0.977 1.99 0.2 0.74", "117 In2Ga 0.980 2.21 0.5 0.94", "118 In2Ga2 1.017 1.62 0.6 1.37", "119 GaZn2 0.984 1.76 0.6 0.25", "120 In2Zn2 0.981 2.03 0.9 0.77", "121 In2GaZn 0.987 1.92 1.6 1.52", "122 InGaZn 0.971 2.82 0.4 0.94", "123 InGa2 0.990 1.94 0.6 1.06", "124 In3Ga 0.987 1.86 0.5 0.72", "125 InGaZn2 1.028 1.63 1.0 1.33", "126 In2Ga 0.982 2.00 0.8 1.03", "127 InGa2Zn 1.012 1.57 1.3 0.72", "128 Ga2Zn 0.979 2.53 0.5 1.80", "129 InZn2 1.008 1.66 0.6 0.66", "130 In2Zn 0.975 2.38 0.7 0.66", "131 InGaZn 1.040 1.46 0.5 0.38", "132 In3 1.023 1.61 0.5 0.86", "133 InGaZn2 0.987 1.88 1.3 1.40", "134 In2Ga2 1.015 1.55 0.8 1.14", "135 In2GaZn 0.977 2.07 1.0 1.52", "136 InGa2 1.041 1.52 0.7 0.75", "137 In2Ga 0.985 1.79 0.8 0.74", "138 In2Zn2 0.969 2.18 0.4 0.56", "139 InGaZn2 0.998 1.68 1.1 1.26", "140 InGa2 0.990 1.84 0.5 1.03", "141 In2Ga 0.976 2.01 0.3 1.12", "142 InGaZn 0.987 1.97 0.5 1.23", "143 InZn2 1.031 1.46 1.3 0.00", "144 InGaZn 0.977 1.77 2.1 0.57", "145 InGaZn 1.011 1.55 1.8 0.23", "146 InGaZn2 1.020 1.65 1.2 1.20", "147 In2Zn2 0.998 1.83 0.7 1.25", "148 Ga2Zn 0.970 2.21 0.4 0.94", "149 In3 0.979 2.06 0.4 1.11", "150 InGa2 0.975 2.23 0.5 0.90", "151 Ga3 0.977 2.54 0.5 1.80", "152 InGaZn 0.975 2.01 1.1 0.58", "153 InGaZn2 1.024 1.55 0.9 0.89", "154 InGa2 0.985 2.11 0.8 1.08", "155 InGa2 0.975 2.18 0.9 0.72", "156 In3 0.984 1.89 0.4 0.63", "157 In2GaZn 0.987 1.92 1.1 0.77", "158 In2Ga 0.991 1.80 0.6 1.08", "160 InGaZn2 0.990 1.92 0.7 1.65", "161 In2Zn2 0.975 2.13 1.3 0.70", "162 Zn4 0.974 2.59 0.7 0.73", "163 In3Zn 0.975 2.29 0.6 0.95", "164 In2Ga 0.993 1.86 0.5 1.25", "165 Ga2Zn 0.971 2.85 0.6 1.41", "166 Zn4 1.077 1.39 1.0 0.77", "167 In3Zn 1.007 1.68 0.4 0.87"], "mean_eV": 0.99, "standard_deviation_eV": 0.4, "mean_by_metals_eV": {"InZn2": "0.46 at 3 sites", "In2Zn": "0.64 at 5 sites", "In2Zn2": "0.73 at 7 sites", "GaZn2": "0.82 at 3 sites", "InGaZn": "0.82 at 15 sites", "In3": "0.93 at 4 sites", "In2GaZn": "1.07 at 5 sites", "InGaZn2": "1.08 at 12 sites", "InGa2": "1.09 at 11 sites", "In2Ga": "1.12 at 9 sites", "In3Zn": "1.13 at 4 sites", "In2Ga2": "1.28 at 3 sites", "Ga2Zn": "1.38 at 4 sites", "Ga3": "1.68 at 3 sites"}}, "O_on_which_no_minimum_was_kept": {"InGa3": 1}, "cell's_gap_eV": {"r²SCAN": 1.41, "HSE06": 2.52, "DD-PBE0": 3.5, "HISS": 3.42, "HSE06, relaxed": 2.54}, "lowest_at_charge_+1": [{"site": "O 143 (InZn2)", "its_metals_in_the_perfect_film_(and_how_many_O_each_has)": "Zn at 1.89 Å (4 O), Zn at 1.97 Å (5 O), In at 2.09 Å (6 O)", "hydrogen_is": "a hydroxyl", "hydrogen": [{"nearest_O_Å": 1.029, "next_O_Å": 1.47, "between_those_O_Å": 2.49, "nearest_O's_metals": "Zn at 1.98 Å (4 O), Zn at 1.99 Å (5 O), In at 2.13 Å (5 O)", "Bader_charge_e": 0.63}], "H's_wavenumbers_cm⁻¹": [2466, 1295, 1169], "film's_change": {"furthest_move": "O by 1.34 Å", "move_over_0.5_Å": "2 O, 5 Zn and 1 In", "bonds_broken": "2 In–O and 3 Zn–O", "bonds_made": "2 In–O, 1 Ga–O and 4 Zn–O"}, "atoms_within_3.5_Å_xyz": "H 0.00 0.00 0.00; O -0.52 0.88 -0.13; O 0.73 -1.24 0.31; Zn -2.01 0.54 1.14; Zn 0.72 2.39 0.26; Zn 0.03 -1.36 2.17; O -1.13 -1.38 -1.89; Ga 0.02 -2.45 -0.87; In 2.31 -0.47 -1.16; In -0.88 1.34 -2.18; O -1.01 0.16 2.66; O 0.95 0.41 -2.73; O 2.35 1.69 -0.61; O 1.86 1.45 2.19; O 1.47 -2.31 -2.08", "formation_energy_eV": {"r²SCAN": -1.39, "HSE06": -1.16, "DD-PBE0": -0.72, "HISS": -0.61, "HSE06, relaxed": -1.16}}, {"site": "O 97 (InGaZn2)", "its_metals_in_the_perfect_film_(and_how_many_O_each_has)": "Ga at 1.91 Å (4 O), Zn at 1.99 Å (4 O), Zn at 1.99 Å (4 O), In at 2.19 Å (6 O)", "hydrogen_is": "a hydroxyl", "hydrogen": [{"nearest_O_Å": 1.031, "next_O_Å": 1.5, "between_those_O_Å": 2.52, "nearest_O's_metals": "Ga at 1.91 Å (4 O), Zn at 2.07 Å (4 O), In at 2.28 Å (6 O)", "Bader_charge_e": 0.63}], "H's_wavenumbers_cm⁻¹": [2475, 1303, 1099], "film's_change": {"furthest_move": "O by 1.33 Å", "move_over_0.5_Å": "3 O, 3 Zn and 1 In", "bonds_broken": "3 In–O and 2 Zn–O", "bonds_made": "2 In–O, 1 Ga–O and 4 Zn–O"}, "atoms_within_3.5_Å_xyz": "H 0.00 0.00 0.00; O -0.71 -0.75 0.02; O 0.86 1.22 0.09; Zn -2.04 0.19 1.29; Ga 0.17 -2.44 0.09; Zn 2.43 0.18 -0.37; O 1.85 -1.75 -0.13; Zn 0.43 2.06 -1.54; Zn 0.11 2.44 1.42; In -2.36 -0.55 -1.54; O -1.25 1.19 -2.39; O -3.21 0.95 -0.07; O -1.50 -0.67 2.92", "formation_energy_eV": {"r²SCAN": -1.16, "HSE06": -0.96, "DD-PBE0": -0.52, "HISS": -0.44, "HSE06, relaxed": -0.92}}, {"site": "O 119 (GaZn2)", "its_metals_in_the_perfect_film_(and_how_many_O_each_has)": "Zn at 1.84 Å (3 O), Ga at 1.89 Å (5 O), Zn at 1.92 Å (4 O)", "hydrogen_is": "a hydroxyl", "hydrogen": [{"nearest_O_Å": 0.984, "next_O_Å": 1.76, "between_those_O_Å": 2.62, "nearest_O's_metals": "Zn at 1.98 Å (4 O), Zn at 2.06 Å (4 O), Ga at 2.10 Å (5 O)", "Bader_charge_e": 0.61}], "H's_wavenumbers_cm⁻¹": [3364, 1070, 859], "film's_change": {"furthest_move": "Zn by 0.55 Å", "move_over_0.5_Å": "1 Zn", "bonds_made": "1 Zn–O"}, "atoms_within_3.5_Å_xyz": "H 0.00 0.00 0.00; O 0.45 0.07 0.87; O 0.22 -0.48 -1.67; Zn 2.20 -0.68 0.09; Zn -0.85 0.06 2.37; O -1.81 1.65 -1.04; Ga 1.66 1.75 1.22; O 2.39 1.27 -0.53; Ga 0.69 -2.26 -1.79; In -1.74 -0.16 -2.41; In 1.15 1.42 -2.39; O -2.54 0.60 1.64; O 0.17 2.89 1.23; Ga -0.89 3.11 -0.37; O -0.50 -3.22 -0.75; Ga -3.21 1.02 -0.05; O 2.38 -2.26 -0.93; O 1.75 0.76 2.88", "formation_energy_eV": {"r²SCAN": -1.13, "HSE06": -0.99, "DD-PBE0": -0.59, "HISS": -0.7, "HSE06, relaxed": -0.95}}], "lowest_H⁻_at_charge_−1,_from_179_starts": [{"hydrogen_is": "H on metal", "hydrogen": [{"nearest_O_Å": 2.832, "its_metals": "In at 1.73 Å (4 O)", "Bader_charge_e": -0.33}], "H's_wavenumbers_cm⁻¹": [1775, 525, 462], "film's_change": {"furthest_move": "O by 0.97 Å", "move_over_0.5_Å": "4 O and 1 Zn", "bonds_broken": "2 In–O and 1 Zn–O", "bonds_made": "1 In–O, 1 Ga–O and 2 Zn–O"}, "atoms_within_3.5_Å_xyz": "H 0.00 0.00 0.00; In 1.34 1.08 -0.12; O -2.16 1.21 1.38; O -1.39 2.05 -1.56; O 1.18 1.91 1.92; O 1.47 -1.50 2.14; O 2.10 0.67 -2.07; Zn 0.88 0.18 2.91; O -1.29 -1.87 -2.10; Ga -2.05 2.51 0.12; O 3.26 0.49 0.59; Zn -0.98 -0.31 -3.27; Zn -3.34 -0.13 0.90", "formation_energy_eV": {"r²SCAN": 0.68, "HSE06": 0.52, "DD-PBE0": 0.11, "HISS": 0.26, "HSE06, relaxed": 0.48}}, {"hydrogen_is": "H on metal", "hydrogen": [{"nearest_O_Å": 2.686, "its_metals": "In at 1.75 Å (5 O)", "Bader_charge_e": -0.36}], "H's_wavenumbers_cm⁻¹": [1696, 583, 472], "film's_change": {"furthest_move": "Zn by 0.47 Å", "bonds_broken": "1 In–O", "bonds_made": "1 Ga–O and 1 Zn–O"}, "atoms_within_3.5_Å_xyz": "H 0.00 0.00 0.00; In 1.01 1.35 -0.44; O 1.33 -1.27 1.96; Zn 0.70 0.46 2.58; O -1.06 2.16 -1.60; O 0.98 2.21 1.61; O -2.45 1.49 1.08; O 1.83 0.93 -2.35; O 3.02 0.76 0.27; O -1.44 -1.61 -2.36; In 3.06 -1.22 0.79; Ga -2.13 2.74 -0.20", "formation_energy_eV": {"r²SCAN": 0.7, "HSE06": 0.55, "DD-PBE0": 0.14, "HISS": 0.31, "HSE06, relaxed": 0.48}}], "level_(+1/−1)_with_H⁻_alone_at_−1,_from_the_conduction_edge_eV": {"r²SCAN": 1.03, "HSE06": 0.84, "DD-PBE0": 0.41, "HISS": 0.48, "HSE06, relaxed": 0.82}, "methods_agree_on_its_sign": true, "lowest_hydroxyls_beside_two_trapped_electrons_at_charge_−1,_from_381_starts": [{"hydrogen_is": "a hydroxyl", "hydrogen": [{"nearest_O_Å": 1.005, "next_O_Å": 1.62, "between_those_O_Å": 2.56, "nearest_O's_metals": "Zn at 2.04 Å (4 O), In at 2.15 Å (5 O), In at 2.28 Å (4 O)", "Bader_charge_e": 0.62}], "trapped_electrons": {"of_the_highest_filled_level": "In with 4 O has 32% (and gains 0.88 e), Zn with 4 O has 7% (and gains 0.10 e)", "closest_of_those_metals": "In–Zn at 2.99 Å, against 3.53 in the perfect film"}, "H's_wavenumbers_cm⁻¹": [2940, 1190, 952], "film's_change": {"furthest_move": "O by 1.90 Å", "move_over_0.5_Å": "1 O", "bonds_broken": "1 In–O", "bonds_made": "1 In–O and 1 Ga–O"}, "atoms_within_3.5_Å_xyz": "H 0.00 0.00 0.00; O 0.30 0.37 0.88; O -0.13 -0.01 -1.61; In 2.22 0.89 0.06; In -1.28 1.99 1.12; Zn -0.20 -0.69 2.55; O -2.18 -1.57 -0.58; Zn -0.51 -2.71 0.06; O 2.43 -1.02 -0.88; Ga -1.71 -0.79 -2.18; O 0.01 -2.41 1.84; Zn -0.66 1.68 -2.54; O -2.03 0.17 2.43; In 1.55 -0.39 -2.79; Zn -3.10 -0.73 1.02; O 1.69 2.89 0.44; O 0.22 -2.94 -1.72; O 2.29 1.74 -1.92", "formation_energy_eV": {"r²SCAN": 0.03, "HSE06": -0.22, "DD-PBE0": -0.6, "HISS": -0.35, "HSE06, relaxed": -0.27}, "notes": ["Here, in r²SCAN, the highest filled level lies over the conduction edge or within 0.3 eV of it, so in a larger cell the band may take its electrons.", "The film doesn't go back once this form is undone, but in r²SCAN stays 0.91 eV over where it began, which could hide a gain of its own."]}, {"hydrogen_is": "a hydroxyl", "hydrogen": [{"nearest_O_Å": 0.964, "next_O_Å": 2.63, "between_those_O_Å": 3.25, "nearest_O's_metals": "Zn at 1.95 Å (4 O), In at 2.17 Å (6 O)", "Bader_charge_e": 0.59}], "trapped_electrons": {"of_the_highest_filled_level": "In with 3 O has 21% (and gains 0.65 e), In with 4 O has 16% (and gains 0.48 e)", "closest_of_those_metals": "In–In at 2.89 Å, against 3.72 in the perfect film"}, "H's_wavenumbers_cm⁻¹": [3776, 788, 434], "film's_change": {"furthest_move": "O by 1.81 Å", "move_over_0.5_Å": "1 O and 1 In", "bonds_broken": "2 In–O", "bonds_made": "1 In–O and 1 Ga–O"}, "atoms_within_3.5_Å_xyz": "H 0.00 0.00 0.00; O 0.83 0.45 0.20; Zn 1.04 1.31 1.94; O -0.75 -2.16 1.30; In 1.69 2.04 -0.99; O -1.93 2.02 0.51; O -0.78 -1.09 -2.80; In 1.37 -2.28 1.80; Zn -3.20 0.77 -0.01; O -0.29 2.63 -1.98; In 3.35 -0.84 0.26", "formation_energy_eV": {"r²SCAN": 0.12, "HSE06": -0.12, "DD-PBE0": -0.52, "HISS": -0.34, "HSE06, relaxed": -0.2}}, {"hydrogen_is": "a hydroxyl", "hydrogen": [{"nearest_O_Å": 0.975, "next_O_Å": 2.1, "between_those_O_Å": 2.94, "nearest_O's_metals": "In at 2.13 Å (5 O), Zn at 2.15 Å (4 O), In at 2.18 Å (6 O)", "Bader_charge_e": 0.6}], "trapped_electrons": {"of_the_highest_filled_level": "In with 4 O has 24% (and gains 0.81 e), Zn with 3 O has 14% (and gains 0.29 e)", "closest_of_those_metals": "In–Zn at 2.62 Å, against 3.77 in the perfect film"}, "H's_wavenumbers_cm⁻¹": [3570, 917, 724], "film's_change": {"furthest_move": "O by 1.88 Å", "move_over_0.5_Å": "3 O, 3 Zn and 1 In", "bonds_broken": "3 In–O and 2 Zn–O", "bonds_made": "2 In–O, 1 Ga–O and 4 Zn–O"}, "atoms_within_3.5_Å_xyz": "H 0.00 0.00 0.00; O -0.63 0.07 -0.74; O 0.47 0.78 1.90; O 1.97 1.05 -0.68; Zn -2.15 0.77 0.62; In 0.41 1.45 -2.07; In -1.66 -1.73 -1.20; Zn 1.70 2.04 1.02; O -2.58 -1.13 0.55; Ga 2.75 -0.62 -0.53; O 2.24 -1.56 1.01; O -0.63 2.75 -0.72; Zn 1.33 -0.80 2.65; O -0.13 -3.05 -0.70", "formation_energy_eV": {"r²SCAN": 0.35, "HSE06": 0.17, "DD-PBE0": -0.2, "HISS": 0.12, "HSE06, relaxed": -0.04}, "notes": ["Here, in r²SCAN, the highest filled level lies over the conduction edge or within 0.3 eV of it, so in a larger cell the band may take its electrons.", "Converging it again in HSE06 moved an atom by 0.7 Å, to another structure, whose energy is the one given.", "The film doesn't go back once this form is undone, but in r²SCAN stays 0.89 eV over where it began, which could hide a gain of its own."]}], "that_level_with_the_lower_of_H⁻_and_a_hydroxyl_beside_two_trapped_electrons_eV": {"r²SCAN": 0.71, "HSE06": 0.47, "DD-PBE0": 0.06, "HISS": 0.17, "HSE06, relaxed": 0.45}, "methods_agree_on_that_one's_sign": true, "note_on_it": "In r²SCAN it rests on a shallow trap, whose electrons the band may take in a larger cell.", "notes": ["The defect was undone at 46 minima of charge +1, and the film gained under 0.05 eV at each."], "run_times": ["rough r²SCAN relaxations of a search, in our DFT code, 178 runs (168 to 169 atoms): 82 to 3,355 s each on 4 vCPUs (AMD EPYC, Intel Xeon).", "r²SCAN single points at the search's sites, with the search for lower states, in our DFT code, 4 runs (169 atoms): 92 to 106 s each on one H200.", "r²SCAN relaxation and single point, in our DFT code, 7 runs (169 atoms): 13 to 19 s each on one H200.", "single points in HSE06, DD-PBE0, HISS, with the search for lower states, in our DFT code, 20 runs (168 to 169 atoms): 38 to 59 s each on one H200.", "HSE06 relaxation and single point, in our DFT code, 8 runs (168 to 169 atoms): 22 to 35 s each on one H200.", "r²SCAN relaxation and single point, in our DFT code, 7 runs (168 to 169 atoms): 167 to 697 s each on 8 vCPUs (AMD EPYC, Intel Xeon).", "rough r²SCAN relaxations of a search, in our DFT code (168 atoms): 31 s on 8 vCPUs (AMD EPYC).", "single points in r²SCAN, HSE06, DD-PBE0, HISS, with the search for lower states, in our DFT code (168 atoms): 123 s on one H200.", "single points in HSE06, with the search for lower states, in our DFT code (168 atoms): 35 s on one H200.", "the whole cell's rough r²SCAN force constants, by finite differences, in our DFT code, 17 runs (169 atoms): 123 to 158 s each on one H200.", "r²SCAN saddle search and single point, in our DFT code, 12 runs (169 atoms): 14 to 22 s each on one H200.", "HSE06 saddle search and single point, in our DFT code, 12 runs (169 atoms): 27 to 42 s each on one H200.", "the molecule H₂ in each method, in our DFT code (2 atoms): 52 s on one H200.", "r²SCAN force constants by finite differences, in our DFT code, 7 runs (169 atoms): 11 to 19 s each on one H200.", "single points in HSE06, DD-PBE0, HISS, with the search for lower states, in our DFT code, 3 runs (169 atoms): 43 to 68 s each on one H100.", "HSE06 relaxation and single point, in our DFT code, 3 runs (169 atoms): 26 to 28 s each on one H100.", "r²SCAN force constants by finite differences, in our DFT code, 3 runs (169 atoms): 719 to 820 s each on 8 vCPUs (Intel Xeon)."]}